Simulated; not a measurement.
{"material": "amorphous Ho₀.₇Mg₀.₃O₁.₃₅ on Si₃Ge", "family": "amorphous insulators on silicon, germanium and other cubic channels", "design": {"channel": "Si3Ge", "host": "Ho", "guest": "Mg", "share": 0.3, "nitrogen": 0}, "what": "one periodic stack of amorphous Ho₀.₇Mg₀.₃O₁.₃₅ and Si₃Ge(001), with two interfaces", "formula": "Ho36Mg15Ge24O85Si64", "method": "A stack is periodic, with two abrupt interfaces on Si₃Ge(001), and has no native oxide, interlayer, hydrogen or fixed charge. The insulator has just enough extra anions to take the electrons of the faces' cut bonds. The channel is an unstrained, ordered cell of eight atoms, and not a random alloy. The insulator was melted and quenched between the faces by the learned potential PET-MAD, with every mass set to 25 u, under restraints that keep the channel whole, its back bonds free of anions, the anions apart and the film unpolarised. Then r²SCAN relaxed it for up to about eight steps at one k-point, with the channel's inner planes held, and lined up the two sides by the potentials at their atoms. The insulator's edges are medians over 6 cells of the glass alone, which PET-MAD quenched and r²SCAN relaxed. They are from PBE0 with 1/ε∞ of exact exchange, in one snapshot of PET-MAD's zero-point and 300 K vibrations. The channel's edges are HSE06's at r²SCAN's lattice, with the valence edge raised as spin–orbit coupling raises r²SCAN's. The code is our DFT code, but for the channel's lattice and spin–orbit shift and the glass's ε∞, which are VASP's.", "check_against_measurements": {"summary": "This method failed its check, against internal photoemission from one group on 12 channels and photoemission from seven groups on silicon. Between channels, a change in the insulator's conduction edge over the channel's valence edge was 0.68 eV off (root mean square), where 0.5 was allowed and predicting no change gives 0.70. A change of insulator was 0.69 eV off for electrons, against 0.64, and 0.87 for holes, against 0.92. Without silica, both were about twice as far off as predicting no change. Against internal photoemission, the conduction edges of insulators other than silica lay 0.5 eV too low on silicon, on average, and 0.5 eV too high on germanium. Barriers for holes were 0.7 eV too high on average, and Al₂O₃'s and HfO₂'s on silicon 0.9 to 2.3 eV too high. Nine of the alloy channels weren't compared, SiGe among them. The channel's gap, which the barrier for electrons subtracts, is unchecked, as are the density, the permittivity and the bonds.", "properties": {}}, "known_limit": "Where our DFT code holds a lanthanide's 4f shell in the core, it uses pslibrary's PAW files with an added f projector. That projector was set by agreement with VASP, so a repeat in VASP isn't wholly independent.", "caveats": ["The potential feels no long-range field, and it sets where the ions near the interface end up, and so the interface's dipole. Melting eight pairs again in r²SCAN moved their mean barriers by up to 0.7 eV, and the standard errors leave that out.", "A stack has a gap if r²SCAN gives it over 0.3 eV at its one k-point. The others are averaged in, and the mean is unsound if they are the majority.", "The learned potential treated Ho as Y. DFT has Ho with its 4f shell in the core, so the edges leave out any 4f levels.", "By our own rule, a cell is partly crystallised if its cations' strongest Bragg peak is over half a perfect crystal's. Glassy ones have 0.15 to 0.4 of it, and some lie between.", "The hybrid's gaps of these glasses can miss those of real films by about 2 eV either way. Silica's is 9.9 eV against a measured 8.9 (Afanas'ev and Stesmans, 2000)."], "this_stack": {"electron_barrier_ev": 2.124, "hole_barrier_ev": 2.504, "r2scan_gap_at_one_k_point_ev": 1.149}, "mean_of_all_stacks": {"electron_barrier_ev": 1.825, "hole_barrier_ev": 2.802, "percent_with_a_gap": 90.0}, "partly_crystallised": false, "strongest_bragg_peak_of_the_cations": 0.275, "mean_atom_of_the_channel_faces": {"bonds_to_insulator_anions": 2.0, "bonds_to_insulator_cations": 0.062, "bonds_along_the_face": 0.0, "share_with_under_four_bonds": 0.0}, "largest_force_left_ev_angstrom": 0.105, "quench_ps": 13.8, "structure_from_learned_potential": {"lattice_angstrom": [[10.99, 0.0, 0.0], [0.0, 10.99, 0.0], [0.0, 0.0, 31.873]], "sites_fractional": [["Si", 0.9728, 0.9797, 0.4324], ["Si", 0.2806, 0.2627, 0.4337], ["Si", 0.0206, 0.5366, 0.4359], ["Si", 0.2423, 0.7251, 0.4345], ["Si", 0.5223, 0.0346, 0.4287], ["Si", 0.7306, 0.2363, 0.4367], ["Si", 0.4717, 0.4826, 0.4322], ["Si", 0.7767, 0.7617, 0.429], ["Ge", 0.1209, 0.372, 0.3961], ["Si", 0.3831, 0.1358, 0.3857], ["Ge", 0.1264, 0.8722, 0.3924], ["Si", 0.3719, 0.6218, 0.3876], ["Ge", 0.6235, 0.3756, 0.3915], ["Si", 0.8703, 0.1274, 0.3915], ["Ge", 0.6256, 0.875, 0.3899], ["Si", 0.8891, 0.6313, 0.3862], ["Si", 0.9985, 0.2504, 0.3481], ["Ge", 0.2518, 0.0015, 0.3465], ["Si", 0.0066, 0.7555, 0.3437], ["Ge", 0.2441, 0.4949, 0.3458], ["Si", 0.5053, 0.2561, 0.3434], ["Ge", 0.7516, 0.0028, 0.3449], ["Si", 0.4983, 0.7491, 0.3458], ["Ge", 0.7528, 0.5022, 0.3463], ["Si", 0.1236, 0.1264, 0.3017], ["Si", 0.3764, 0.3736, 0.3017], ["Si", 0.1236, 0.6264, 0.3017], ["Si", 0.3764, 0.8736, 0.3017], ["Si", 0.6236, 0.1264, 0.3017], ["Si", 0.8764, 0.3736, 0.3017], ["Si", 0.6236, 0.6264, 0.3017], ["Si", 0.8764, 0.8736, 0.3017], ["Si", 0.9986, 0.0014, 0.2596], ["Si", 0.2514, 0.2486, 0.2596], ["Si", 0.9986, 0.5014, 0.2596], ["Si", 0.2514, 0.7486, 0.2596], ["Si", 0.4986, 0.0014, 0.2596], ["Si", 0.7514, 0.2486, 0.2596], ["Si", 0.4986, 0.5014, 0.2596], ["Si", 0.7514, 0.7486, 0.2596], ["Ge", 0.1236, 0.3736, 0.2165], ["Si", 0.3764, 0.1264, 0.2165], ["Ge", 0.1236, 0.8736, 0.2165], ["Si", 0.3764, 0.6264, 0.2165], ["Ge", 0.6236, 0.3736, 0.2165], ["Si", 0.8764, 0.1264, 0.2165], ["Ge", 0.6236, 0.8736, 0.2165], ["Si", 0.8764, 0.6264, 0.2165], ["Si", 0.9986, 0.2486, 0.1724], ["Ge", 0.2514, 0.0014, 0.1724], ["Si", 0.9986, 0.7486, 0.1724], ["Ge", 0.2514, 0.5014, 0.1724], ["Si", 0.4986, 0.2486, 0.1724], ["Ge", 0.7514, 0.0014, 0.1724], ["Si", 0.4986, 0.7486, 0.1724], ["Ge", 0.7514, 0.5014, 0.1724], ["Si", 0.1236, 0.1264, 0.1293], ["Si", 0.3764, 0.3736, 0.1293], ["Si", 0.1236, 0.6264, 0.1293], ["Si", 0.3764, 0.8736, 0.1293], ["Si", 0.6236, 0.1264, 0.1293], ["Si", 0.8764, 0.3736, 0.1293], ["Si", 0.6236, 0.6264, 0.1293], ["Si", 0.8764, 0.8736, 0.1293], ["Si", 0.9961, 0.0054, 0.0848], ["Si", 0.2515, 0.2492, 0.0846], ["Si", 0.0057, 0.4987, 0.0861], ["Si", 0.2481, 0.7523, 0.0897], ["Si", 0.4998, 0.0007, 0.09], ["Si", 0.749, 0.2526, 0.085], ["Si", 0.5024, 0.4984, 0.0861], ["Si", 0.7544, 0.7484, 0.0864], ["Ge", 0.1315, 0.3786, 0.038], ["Si", 0.382, 0.1184, 0.0455], ["Ge", 0.1238, 0.871, 0.0449], ["Si", 0.3813, 0.6382, 0.0492], ["Ge", 0.6174, 0.3693, 0.0383], ["Si", 0.8808, 0.1405, 0.0398], ["Ge", 0.6281, 0.8847, 0.0467], ["Si", 0.8865, 0.628, 0.044], ["Si", 0.9914, 0.2744, 0.9926], ["Ge", 0.2757, 0.9697, 0.0014], ["Si", 0.0178, 0.7415, 0.9985], ["Ge", 0.2501, 0.5443, 0.9992], ["Si", 0.4999, 0.2234, 0.9968], ["Ge", 0.7242, 0.0332, 0.9995], ["Si", 0.49, 0.7722, 0.0069], ["Ge", 0.7798, 0.4848, 0.9999], ["Ho", 0.222, 0.9678, 0.5044], ["Ho", 0.2211, 0.8755, 0.8346], ["Ho", 0.7492, 0.7635, 0.9358], ["O", 0.4695, 0.2736, 0.6479], ["Ho", 0.9251, 0.7336, 0.6329], ["O", 0.456, 0.9821, 0.4704], ["O", 0.2498, 0.1871, 0.4759], ["O", 0.9262, 0.9397, 0.632], ["O", 0.453, 0.2806, 0.5466], ["O", 0.6093, 0.136, 0.9775], ["O", 0.7621, 0.9663, 0.9505], ["O", 0.2479, 0.48, 0.5475], ["O", 0.3998, 0.9764, 0.5514], ["Ho", 0.5785, 0.8276, 0.8163], ["Ho", 0.4411, 0.5008, 0.5401], ["Ho", 0.0845, 0.5169, 0.7099], ["Ho", 0.8915, 0.5068, 0.8999], ["O", 0.3166, 0.7781, 0.4743], ["O", 0.4219, 0.4524, 0.7425], ["O", 0.3223, 0.5675, 0.9502], ["Mg", 0.1968, 0.9772, 0.6842], ["O", 0.5955, 0.8317, 0.8896], ["Ho", 0.2582, 0.7596, 0.629], ["O", 0.2367, 0.9035, 0.7643], ["Ho", 0.6778, 0.0381, 0.8869], ["O", 0.0117, 0.4265, 0.6551], ["O", 0.9761, 0.6903, 0.6976], ["O", 0.1337, 0.6299, 0.4519], ["Ho", 0.64, 0.1844, 0.6698], ["O", 0.2673, 0.5501, 0.6589], ["O", 0.3857, 0.8546, 0.9821], ["O", 0.5241, 0.4979, 0.6024], ["O", 0.6829, 0.8167, 0.6144], ["O", 0.6243, 0.1318, 0.4511], ["Ho", 0.4481, 0.6974, 0.9137], ["Ho", 0.1487, 0.4508, 0.6107], ["Mg", 0.1043, 0.5962, 0.8126], ["O", 0.775, 0.3065, 0.4784], ["O", 0.4355, 0.8646, 0.6337], ["Mg", 0.3968, 0.1458, 0.8474], ["O", 0.9318, 0.9849, 0.7456], ["Mg", 0.7548, 0.987, 0.6102], ["Ho", 0.5971, 0.5682, 0.7576], ["O", 0.1723, 0.329, 0.7256], ["O", 0.7788, 0.3747, 0.8707], ["O", 0.9573, 0.8192, 0.9608], ["O", 0.0184, 0.0266, 0.4771], ["O", 0.7263, 0.9706, 0.8213], ["Ho", 0.882, 0.9129, 0.524], ["O", 0.716, 0.9913, 0.6804], ["O", 0.9481, 0.5255, 0.828], ["O", 0.3727, 0.3769, 0.4473], ["O", 0.7325, 0.468, 0.5425], ["Ho", 0.5888, 0.375, 0.8659], ["Mg", 0.5353, 0.8654, 0.58], ["O", 0.5178, 0.547, 0.4753], ["O", 0.0597, 0.2049, 0.9544], ["O", 0.8459, 0.6963, 0.8848], ["O", 0.2231, 0.2434, 0.6163], ["O", 0.0315, 0.3271, 0.5636], ["O", 0.5551, 0.1827, 0.8723], ["O", 0.2146, 0.0186, 0.9534], ["O", 0.2696, 0.7029, 0.8716], ["O", 0.8673, 0.8722, 0.4484], ["Ho", 0.5863, 0.8346, 0.6759], ["O", 0.7174, 0.6869, 0.4678], ["O", 0.0753, 0.1101, 0.6816], ["O", 0.2075, 0.8032, 0.6906], ["O", 0.3887, 0.2259, 0.7901], ["Mg", 0.7617, 0.5051, 0.4849], ["Ho", 0.3392, 0.7219, 0.7374], ["Ho", 0.992, 0.2252, 0.7368], ["Mg", 0.5347, 0.3104, 0.7575], ["O", 0.7159, 0.6951, 0.7918], ["O", 0.3345, 0.0833, 0.69], ["Ho", 0.4019, 0.0472, 0.7559], ["Mg", 0.2257, 0.2273, 0.679], ["Mg", 0.1787, 0.6102, 0.9168], ["O", 0.6307, 0.4058, 0.799], ["O", 0.1671, 0.0899, 0.5508], ["O", 0.2022, 0.9569, 0.6226], ["O", 0.3995, 0.2667, 0.9644], ["Ho", 0.4586, 0.4707, 0.6713], ["O", 0.4917, 0.5482, 0.875], ["O", 0.0801, 0.8352, 0.5229], ["O", 0.0959, 0.6563, 0.5998], ["O", 0.654, 0.9146, 0.5247], ["O", 0.4022, 0.9719, 0.8273], ["O", 0.509, 0.6628, 0.7004], ["O", 0.8696, 0.0864, 0.8863], ["Ho", 0.2253, 0.2713, 0.54], ["O", 0.4475, 0.6811, 0.7938], ["O", 0.7916, 0.5877, 0.6383], ["Ho", 0.5437, 0.0872, 0.5275], ["Mg", 0.3637, 0.5776, 0.8341], ["O", 0.5731, 0.1527, 0.7346], ["Ho", 0.8409, 0.2967, 0.5547], ["O", 0.8618, 0.0793, 0.564], ["Ho", 0.0089, 0.0095, 0.927], ["O", 0.5678, 0.7079, 0.97], ["Ho", 0.9344, 0.0592, 0.8239], ["O", 0.0878, 0.9839, 0.8661], ["Ho", 0.0516, 0.8123, 0.7443], ["Ho", 0.8184, 0.4129, 0.6715], ["O", 0.9443, 0.5258, 0.4794], ["Ho", 0.1363, 0.3327, 0.8574], ["O", 0.6382, 0.4129, 0.7055], ["Ho", 0.7214, 0.0346, 0.7539], ["O", 0.2342, 0.4646, 0.8197], ["O", 0.119, 0.6456, 0.9784], ["O", 0.7328, 0.3003, 0.615], ["O", 0.8362, 0.2028, 0.6913], ["O", 0.0331, 0.77, 0.811], ["Ho", 0.6919, 0.6235, 0.5827], ["O", 0.2691, 0.2167, 0.8814], ["O", 0.0844, 0.4731, 0.9025], ["Mg", 0.5591, 0.3202, 0.5965], ["O", 0.5859, 0.0746, 0.6006], ["Mg", 0.9013, 0.0303, 0.6844], ["Mg", 0.2543, 0.1913, 0.9402], ["Mg", 0.2894, 0.3667, 0.7702], ["Ho", 0.8356, 0.3753, 0.8025], ["Ho", 0.5327, 0.7812, 0.4887], ["O", 0.5432, 0.8999, 0.7472], ["O", 0.0334, 0.2342, 0.8094], ["O", 0.8925, 0.3767, 0.9763], ["Ho", 0.0468, 0.6509, 0.5325], ["O", 0.7642, 0.5647, 0.9524], ["O", 0.8186, 0.1856, 0.7829], ["O", 0.5116, 0.7012, 0.5488], ["O", 0.9213, 0.4167, 0.7381], ["Mg", 0.8684, 0.6948, 0.8248], ["Ho", 0.374, 0.0738, 0.6172], ["O", 0.1745, 0.6345, 0.7575], ["O", 0.8741, 0.7261, 0.5566], ["Ho", 0.0564, 0.0903, 0.606]]}, "structure_after_r2scan": {"lattice_angstrom": [[10.99, 0.0, 0.0], [0.0, 10.99, 0.0], [0.0, 0.0, 31.873]], "sites_fractional": [["Si", 0.9702, 0.9749, 0.4334], ["Si", 0.2782, 0.2591, 0.4342], ["Si", 0.0207, 0.5353, 0.4352], ["Si", 0.2409, 0.7241, 0.4341], ["Si", 0.5209, 0.0294, 0.4296], ["Si", 0.7283, 0.2317, 0.4371], ["Si", 0.4664, 0.4813, 0.4325], ["Si", 0.7724, 0.758, 0.4295], ["Ge", 0.1192, 0.3687, 0.3964], ["Si", 0.3828, 0.1331, 0.3866], ["Ge", 0.1243, 0.8713, 0.3929], ["Si", 0.3704, 0.6209, 0.3874], ["Ge", 0.6215, 0.3744, 0.3927], ["Si", 0.8698, 0.1244, 0.3924], ["Ge", 0.6233, 0.872, 0.3903], ["Si", 0.8877, 0.6307, 0.3864], ["Si", 0.9968, 0.2481, 0.348], ["Ge", 0.2511, 0.0008, 0.3465], ["Si", 0.0058, 0.7544, 0.3436], ["Ge", 0.2427, 0.4934, 0.3458], ["Si", 0.5038, 0.2545, 0.3438], ["Ge", 0.7504, 0.0012, 0.3452], ["Si", 0.4972, 0.7476, 0.3456], ["Ge", 0.7517, 0.5009, 0.3466], ["Si", 0.1236, 0.1264, 0.3017], ["Si", 0.3764, 0.3736, 0.3017], ["Si", 0.1236, 0.6264, 0.3017], ["Si", 0.3764, 0.8736, 0.3017], ["Si", 0.6236, 0.1264, 0.3017], ["Si", 0.8764, 0.3736, 0.3017], ["Si", 0.6236, 0.6264, 0.3017], ["Si", 0.8764, 0.8736, 0.3017], ["Si", 0.9986, 0.0014, 0.2596], ["Si", 0.2514, 0.2486, 0.2596], ["Si", 0.9986, 0.5014, 0.2596], ["Si", 0.2514, 0.7486, 0.2596], ["Si", 0.4986, 0.0014, 0.2596], ["Si", 0.7514, 0.2486, 0.2596], ["Si", 0.4986, 0.5014, 0.2596], ["Si", 0.7514, 0.7486, 0.2596], ["Ge", 0.1236, 0.3736, 0.2165], ["Si", 0.3764, 0.1264, 0.2165], ["Ge", 0.1236, 0.8736, 0.2165], ["Si", 0.3764, 0.6264, 0.2165], ["Ge", 0.6236, 0.3736, 0.2165], ["Si", 0.8764, 0.1264, 0.2165], ["Ge", 0.6236, 0.8736, 0.2165], ["Si", 0.8764, 0.6264, 0.2165], ["Si", 0.9986, 0.2486, 0.1724], ["Ge", 0.2514, 0.0014, 0.1724], ["Si", 0.9986, 0.7486, 0.1724], ["Ge", 0.2514, 0.5014, 0.1724], ["Si", 0.4986, 0.2486, 0.1724], ["Ge", 0.7514, 0.0014, 0.1724], ["Si", 0.4986, 0.7486, 0.1724], ["Ge", 0.7514, 0.5014, 0.1724], ["Si", 0.1236, 0.1264, 0.1293], ["Si", 0.3764, 0.3736, 0.1293], ["Si", 0.1236, 0.6264, 0.1293], ["Si", 0.3764, 0.8736, 0.1293], ["Si", 0.6236, 0.1264, 0.1293], ["Si", 0.8764, 0.3736, 0.1293], ["Si", 0.6236, 0.6264, 0.1293], ["Si", 0.8764, 0.8736, 0.1293], ["Si", 0.9957, 0.0044, 0.0847], ["Si", 0.25, 0.2495, 0.0845], ["Si", 0.0053, 0.4986, 0.0854], ["Si", 0.2478, 0.7521, 0.0893], ["Si", 0.4994, 0.9999, 0.0895], ["Si", 0.7479, 0.2517, 0.0842], ["Si", 0.502, 0.4982, 0.0859], ["Si", 0.7535, 0.7483, 0.0862], ["Ge", 0.1291, 0.376, 0.0363], ["Si", 0.3779, 0.1171, 0.0456], ["Ge", 0.1209, 0.8693, 0.0443], ["Si", 0.38, 0.6367, 0.0486], ["Ge", 0.6155, 0.3696, 0.0373], ["Si", 0.8777, 0.1352, 0.0387], ["Ge", 0.625, 0.8803, 0.0458], ["Si", 0.8844, 0.6278, 0.0432], ["Si", 0.9863, 0.2691, 0.9912], ["Ge", 0.2723, 0.9689, 0.001], ["Si", 0.0142, 0.7409, 0.9972], ["Ge", 0.2461, 0.5449, 0.999], ["Si", 0.4965, 0.2211, 0.9972], ["Ge", 0.7194, 0.0273, 0.9981], ["Si", 0.4861, 0.77, 0.005], ["Ge", 0.7789, 0.4833, 0.9995], ["Ho", 0.216, 0.9597, 0.505], ["Ho", 0.2153, 0.8617, 0.8324], ["Ho", 0.7416, 0.7563, 0.9337], ["O", 0.4635, 0.2624, 0.6479], ["Ho", 0.9178, 0.7176, 0.633], ["O", 0.4563, 0.9754, 0.4713], ["O", 0.2439, 0.1843, 0.4763], ["O", 0.9205, 0.9225, 0.6315], ["O", 0.4475, 0.2703, 0.5468], ["O", 0.6059, 0.1338, 0.9785], ["O", 0.7461, 0.9568, 0.9488], ["O", 0.2438, 0.4692, 0.5493], ["O", 0.3928, 0.9663, 0.5521], ["Ho", 0.5701, 0.8133, 0.8137], ["Ho", 0.434, 0.4907, 0.54], ["Ho", 0.0701, 0.5016, 0.7099], ["Ho", 0.8826, 0.498, 0.898], ["O", 0.314, 0.7761, 0.4742], ["O", 0.4118, 0.4402, 0.7415], ["O", 0.3162, 0.5613, 0.9493], ["Mg", 0.1875, 0.9638, 0.6842], ["O", 0.5892, 0.817, 0.8866], ["Ho", 0.2495, 0.7499, 0.6286], ["O", 0.2316, 0.8842, 0.7626], ["Ho", 0.6705, 0.0224, 0.8838], ["O", 0.0004, 0.4184, 0.6539], ["O", 0.9659, 0.6763, 0.6979], ["O", 0.1345, 0.6264, 0.4508], ["Ho", 0.6328, 0.1681, 0.6682], ["O", 0.2596, 0.5369, 0.6599], ["O", 0.3821, 0.8553, 0.9819], ["O", 0.5188, 0.4879, 0.602], ["O", 0.6743, 0.8006, 0.6152], ["O", 0.6233, 0.1266, 0.4513], ["Ho", 0.4439, 0.6817, 0.9111], ["Ho", 0.143, 0.4406, 0.6116], ["Mg", 0.0937, 0.5818, 0.8119], ["O", 0.7751, 0.2989, 0.4791], ["O", 0.4265, 0.8524, 0.6345], ["Mg", 0.3885, 0.1327, 0.8453], ["O", 0.9258, 0.9711, 0.745], ["Mg", 0.7478, 0.9691, 0.6102], ["Ho", 0.5869, 0.554, 0.7563], ["O", 0.1589, 0.3158, 0.7252], ["O", 0.7706, 0.3642, 0.8695], ["O", 0.954, 0.8185, 0.9592], ["O", 0.0166, 0.0181, 0.4785], ["O", 0.7187, 0.9565, 0.8193], ["Ho", 0.8788, 0.903, 0.5247], ["O", 0.7089, 0.9769, 0.6796], ["O", 0.9366, 0.5128, 0.8267], ["O", 0.369, 0.3744, 0.4477], ["O", 0.7374, 0.4596, 0.5431], ["Ho", 0.5824, 0.36, 0.8638], ["Mg", 0.5271, 0.8527, 0.5808], ["O", 0.5061, 0.5479, 0.476], ["O", 0.0493, 0.1991, 0.9518], ["O", 0.8387, 0.6861, 0.8834], ["O", 0.2158, 0.2313, 0.6165], ["O", 0.0266, 0.3169, 0.5641], ["O", 0.5495, 0.1679, 0.8692], ["O", 0.2103, 0.0164, 0.9529], ["O", 0.2652, 0.6923, 0.8702], ["O", 0.8631, 0.8687, 0.4491], ["Ho", 0.5778, 0.8203, 0.6758], ["O", 0.7141, 0.6811, 0.4682], ["O", 0.0658, 0.0973, 0.6807], ["O", 0.1965, 0.7885, 0.6898], ["O", 0.3794, 0.21, 0.7875], ["Mg", 0.7677, 0.4963, 0.4857], ["Ho", 0.3276, 0.7007, 0.7352], ["Ho", 0.9801, 0.2118, 0.7359], ["Mg", 0.5256, 0.2961, 0.7557], ["O", 0.7047, 0.6805, 0.7908], ["O", 0.3255, 0.0698, 0.6898], ["Ho", 0.3965, 0.0313, 0.7545], ["Mg", 0.2159, 0.2137, 0.6789], ["Mg", 0.1722, 0.6006, 0.9155], ["O", 0.6226, 0.3914, 0.7977], ["O", 0.1647, 0.0797, 0.552], ["O", 0.1954, 0.9438, 0.6224], ["O", 0.3989, 0.2633, 0.9634], ["Ho", 0.4519, 0.4583, 0.6706], ["O", 0.4837, 0.5316, 0.8732], ["O", 0.0767, 0.8267, 0.524], ["O", 0.0886, 0.6444, 0.6004], ["O", 0.6488, 0.9044, 0.5263], ["O", 0.3934, 0.9582, 0.8253], ["O", 0.5011, 0.6489, 0.6997], ["O", 0.8623, 0.069, 0.8841], ["Ho", 0.2171, 0.2622, 0.541], ["O", 0.4376, 0.6674, 0.7919], ["O", 0.7837, 0.5739, 0.6377], ["Ho", 0.5368, 0.0747, 0.5289], ["Mg", 0.355, 0.5633, 0.8325], ["O", 0.5658, 0.1382, 0.7328], ["Ho", 0.8372, 0.2853, 0.5552], ["O", 0.859, 0.0671, 0.5646], ["Ho", 0.008, 0.0039, 0.9243], ["O", 0.5599, 0.7044, 0.9674], ["Ho", 0.9266, 0.0459, 0.822], ["O", 0.0846, 0.9746, 0.8634], ["Ho", 0.0455, 0.7975, 0.7435], ["Ho", 0.8076, 0.3986, 0.6702], ["O", 0.9468, 0.5218, 0.4792], ["Ho", 0.1256, 0.3213, 0.8568], ["O", 0.6294, 0.4032, 0.7047], ["Ho", 0.7145, 0.0219, 0.7523], ["O", 0.224, 0.4495, 0.819], ["O", 0.1147, 0.6434, 0.9774], ["O", 0.7258, 0.2879, 0.6146], ["O", 0.8265, 0.1886, 0.6904], ["O", 0.0256, 0.7568, 0.8097], ["Ho", 0.6842, 0.6115, 0.5827], ["O", 0.2627, 0.2091, 0.8796], ["O", 0.0754, 0.4659, 0.9003], ["Mg", 0.5516, 0.3105, 0.5965], ["O", 0.5775, 0.0594, 0.6016], ["Mg", 0.8939, 0.0154, 0.6833], ["Mg", 0.2549, 0.187, 0.9387], ["Mg", 0.2795, 0.3523, 0.7689], ["Ho", 0.8271, 0.3604, 0.8015], ["Ho", 0.5281, 0.7716, 0.4896], ["O", 0.5399, 0.8885, 0.7466], ["O", 0.0192, 0.2258, 0.8094], ["O", 0.8879, 0.3729, 0.9756], ["Ho", 0.0394, 0.6438, 0.5337], ["O", 0.7605, 0.5603, 0.9514], ["O", 0.811, 0.1716, 0.7815], ["O", 0.5048, 0.6904, 0.5491], ["O", 0.9099, 0.4016, 0.7368], ["Mg", 0.8585, 0.6827, 0.8232], ["Ho", 0.3652, 0.062, 0.6171], ["O", 0.1631, 0.6186, 0.7566], ["O", 0.8693, 0.7173, 0.557], ["Ho", 0.0507, 0.0756, 0.6059]]}, "definitions": "The barrier for holes is the channel's valence edge less the insulator's, and that for electrons is the insulator's conduction edge less the channel's. By our own rule, the glass's valence edge passes over one filled level for every 20 anions, which in oxides usually puts it 0.2 to 0.7 eV under the highest, and with nitrogen can put it further. Its conduction edge passes over up to as many empty levels that are spread over fewer than ten atoms.", "run_times": ["r²SCAN and HSE06 on the channel's crystal in our DFT code (8 atoms): 120 s on 16 vCPUs (Intel Xeon).", "melt, quench and vibrations of the glass with PET-MAD, 6 runs (101 atoms): 1,040 to 2,885 s each on 4 vCPUs (AMD EPYC, Intel Xeon).", "r²SCAN relaxation of the glass in our DFT code, 6 runs (101 atoms): 132 to 506 s each on 16 vCPUs (AMD EPYC, Intel Xeon).", "levels of the glass in our DFT code, once with HSE06 and twice with dielectric-dependent PBE0, 6 runs (101 atoms): 210 to 585 s each on 16 vCPUs (AMD EPYC, Intel Xeon).", "melt and quench of the insulator on the channel with PET-MAD, 10 runs (224 atoms): 573 to 1,198 s each on 16 vCPUs (AMD EPYC, Intel Xeon).", "r²SCAN relaxation of the stack in our DFT code, 10 runs (224 atoms): 198 to 534 s each on 16 vCPUs (AMD EPYC, Intel Xeon)."]}